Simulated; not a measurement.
{"property": "migration barrier, by several methods", "host": "Al2O3", "host_structure": "corundum", "defect": "interstitial Sn", "charge": 0, "unpaired_electrons": 0, "definition": "The highest point of the lowest path that was found on which the guest can travel without end in at least one direction, counted from the defect's lowest form (a form is a relaxed local minimum), at a fixed charge and spin. As for diffusion in equilibrium, the path needn't pass through that form, though a guest that starts there has to get out of it first. The guest may take a host atom's site while that atom stays beside it (within 3.3 Å for the lowest form, unless the path has a lower one, and about 4.7 Å on the way, or 0.3 Å more in the larger cell). It leaves out the energy to form the defect, and any trapping at others. That path is r²SCAN's, for travel in all three dimensions. A rough first look in r²SCAN tried the charges +4, +2 and 0. This one was taken as the lowest of those over part of the gap. It needn't be the stable one at a given Fermi level.", "in_every_method": "The structures are r²SCAN's, in fixed supercells on the host's r²SCAN lattice, and the other methods' values are at those. A method shares the doubts of those that it builds on. There is no zero-point, thermal or spin–orbit term, and the two functionals have no added dispersion term. The values are for supercells with no spin polarisation, and a state with opposite moments on two parts of the defect can be lower.", "check_against_measurements": "The only measured barriers of interstitials in oxides were of H, Li and He in TiO₂, SnO₂ and In₂O₃. The methods agreed far better with each other than with those. The search can miss a lower form or path, which no later method would mend, and a measured barrier can include trapping or be along a harder direction.", "methods": [{"method": "r²SCAN", "program": "dft", "how": "Plane-wave PAW DFT, on the host's r²SCAN lattice, with the supercell fixed and all atoms free. Forms were relaxed from many starts and joined by climbing-image elastic bands, in r²SCAN at 420 eV, in 80 sites with one mean-value k-point. The search then went on from its low forms and hops in 270 sites with the Γ point. In all it took 126 relaxations and 100 bands in r²SCAN. r²SCAN's barrier is from single points on the deciding structures, at 520 eV with one mean-value k-point. Those runs were made earlier, and aren't among the times below.", "known_error": "It missed 5 measured barriers in oxides by 0.42 eV on average (at worst 1.16 too low).", "doubts": ["Some of these results are doubtful; see the notes after them."], "barrier_eV": 2.19, "notes_on_the_results": {"doubts": ["In r²SCAN a form with the displaced host atom further from the guest, or the host further rearranged, lies up to 0.4 eV below the lowest compact form. It isn't the zero here, so the barrier may be too low by that much, or the defect may break up before it travels."]}}, {"method": "HSE06", "program": "dft", "how": "r²SCAN's value, plus the change from r²SCAN to HSE06 in self-consistent single points, in 80 sites at 520 eV with one mean-value k-point.", "known_error": "It missed 5 measured barriers in oxides by 0.44 eV on average (at worst 1.17 too low).", "barrier_eV": 2.19}, {"method": "RPA+ on r²SCAN's orbitals", "program": "dft", "how": "r²SCAN's value, plus the change from r²SCAN to exact exchange with random-phase correlation and a local short-range correction, evaluated once on r²SCAN's orbitals. That is for the whole cell of 80 sites at 500 eV, without the cores' correlation, at the one k-point (½, ½, 0).", "known_error": "It missed 5 measured barriers in oxides by 0.47 eV on average (at worst 1.16 too low). Another k-point moved its change by up to 0.24 eV in a test with a small gap, and by 0.03 or less in four others.", "barrier_eV": 2.12, "each_run_with_its_scf": ["5.8 minutes on 32 vCPUs, with 14 GiB", "5.6 minutes on 32 vCPUs, with 14 GiB"]}, {"method": "RPA+ on HSE06's orbitals", "program": "dft", "how": "HSE06's value, plus the change from HSE06 to exact exchange with random-phase correlation and a local short-range correction, evaluated once on HSE06's orbitals. That is for the whole cell of 80 sites at 500 eV, without the cores' correlation, at the one k-point (½, ½, 0).", "known_error": "It missed 5 measured barriers in oxides by 0.47 eV on average (at worst 1.16 too low). Other k-points moved its change by up to 0.05 eV in five hops in Si and Ge.", "barrier_eV": 2.14, "each_run_with_its_scf": ["6.7 minutes on 32 vCPUs, with 20 GiB", "7.5 minutes on 32 vCPUs, with 20 GiB"]}, {"method": "CCSD(T) embedded in RPA+", "program": "dft", "how": "The value in RPA+ on HSE06's orbitals, plus the change when coupled cluster with singles, doubles and perturbative triples replaces it for 94 electrons on and around 1 Sn, 10 O and 4 Al, in the same cell and at the same k-point. It keeps about 8 to 11 virtual natural orbitals for each occupied one, with an MP2 correction for more. The rest of the crystal stays in RPA+.", "known_error": "It missed 5 measured barriers in oxides by 0.46 eV on average (at worst 1.13 too low). A larger region or more virtual orbitals moved it by up to 0.03 eV in five simple closed-shell hops.", "barrier_eV": 2.16, "each_run_with_its_scf_and_rpa": ["105.4 minutes on 60 vCPUs, with 79 GiB", "72.1 minutes on 60 vCPUs, with 77 GiB"]}], "warnings_in_those_runs": {"correlation_precision": "With these settings, the correlated method runs partly below double precision."}, "structures": {"about": "r²SCAN's places in the smaller cell, in Å, of the atoms near the change, at the minimum and then at the saddle, where like atoms are paired by nearness. The saddle needn't lie beside the minimum, so the arrows needn't show a single hop, and an atom's periodic image may be nearer to the guest than the place that is shown. A star marks CCSD(T)'s region.", "unit_cell_ang": [[4.759, 0.0, 0.0], [-2.379, 4.121, 0.0], [0.0, 0.0, 12.995]], "supercell_ang": [[4.759, 8.242, 0.0], [-4.759, 8.242, 0.0], [0.0, -5.495, 8.663]], "atoms": ["Sn* 0.00 0.00 0.00 → 1.06 0.70 0.90", "O* 1.03 1.79 -0.01 → 0.07 1.82 -0.55", "Al* 0.00 0.00 -2.35 → -0.11 0.07 -1.37", "Al* 0.00 0.00 2.35 → -0.78 0.11 2.26", "Al* 0.02 2.85 0.87 → -0.23 3.00 0.72", "Al* 2.46 1.44 -0.89 → 2.56 1.38 -0.87", "O* -1.01 -1.47 2.30 → -1.03 -1.58 2.14", "O* -0.77 1.61 2.30 → -1.07 1.82 2.23", "O* -1.01 1.47 -2.32 → -1.06 1.29 -2.37", "O* 1.78 0.14 -2.32 → 1.61 0.20 -2.15", "O* -0.77 -1.61 -2.32 → -0.71 -1.48 -2.15", "O* 1.78 -0.14 2.30 → 2.15 -0.24 2.35", "O* -2.07 0.00 -0.01 → -1.55 -0.04 -0.09", "O* -1.60 0.11 4.29 → -1.52 0.07 4.08", "O* 1.03 -1.79 -0.01 → 0.91 -1.29 -0.11", "O -3.18 -0.11 2.27 → -3.01 -0.07 2.16", "O -1.63 2.82 -0.01 → -1.89 2.97 0.03", "O 1.50 2.80 2.27 → 1.40 2.73 2.17", "O 0.96 4.23 0.03 → 0.94 4.20 0.00", "O 3.18 2.95 -0.04 → 3.16 2.92 -0.03", "Al -2.43 1.41 3.01 → -2.59 1.55 3.11", "Al -2.48 1.41 -0.89 → -2.37 1.41 -0.85", "O 0.90 1.32 4.29 → 0.89 1.34 4.26", "O 0.70 -1.44 4.29 → 0.71 -1.48 4.31", "O 1.68 2.70 -2.29 → 1.72 2.70 -2.25", "O 0.70 1.44 -4.31 → 0.71 1.50 -4.32", "O 0.90 -1.33 -4.31 → 0.89 -1.34 -4.29", "O -1.60 -0.12 -4.31 → -1.68 -0.14 -4.36", "Al -0.01 2.80 -3.03 → -0.03 2.71 -2.94", "Al -2.42 -1.40 3.51 → -2.44 -1.49 3.47", "Al 2.46 -1.44 0.87 → 2.55 -1.46 0.88", "Al -2.48 -1.41 0.87 → -2.35 -1.43 0.74", "Al 2.44 1.39 3.01 → 2.48 1.35 3.11", "O 3.25 0.00 -0.01 → 3.50 -0.12 -0.07", "Al 0.02 -2.85 -0.89 → 0.01 -2.68 -0.82", "Al -0.01 -2.81 3.01 → 0.01 -2.77 3.03", "Al 2.44 -1.39 -3.03 → 2.35 -1.26 -2.90", "Al -2.42 -1.41 -3.03 → -2.36 -1.39 -2.97", "Al 0.00 0.00 5.26 → 0.01 -0.02 5.18", "Al 0.00 0.00 -5.28 → -0.07 0.06 -5.18", "Al 2.37 4.13 -1.32 → 2.41 4.14 -1.34", "Al 2.39 4.12 1.30 → 2.35 4.10 1.31", "O -0.72 4.24 -2.17 → -0.75 4.22 -2.18", "Al 0.00 2.80 3.51 → -0.05 2.77 3.48", "Al 2.42 -1.40 3.51 → 2.42 -1.41 3.61", "Al 0.00 -2.80 -3.53 → 0.03 -2.75 -3.45", "Al 2.42 1.40 -3.53 → 2.35 1.42 -3.47", "Al -2.42 1.40 -3.53 → -2.43 1.36 -3.53", "O -3.18 0.10 -2.29 → -3.16 0.09 -2.25", "O 1.50 -2.81 -2.29 → 1.51 -2.74 -2.25", "O 1.68 -2.70 2.27 → 1.67 -2.62 2.19", "O -1.63 -2.82 -0.01 → -1.64 -2.87 -0.04"]}, "run_times": ["r²SCAN single point, in the DFT code, 2 runs (81 atoms): 6 s each on 16 vCPUs (AMD EPYC).", "HSE06 single point, in the DFT code, 2 runs (81 atoms): 22 s each on 16 vCPUs (AMD EPYC).", "RPA+ single point on r²SCAN's orbitals, in the DFT code, 2 runs (81 atoms): 336 to 348 s each on 32 vCPUs (AMD EPYC).", "RPA+ single point on HSE06's orbitals, in the DFT code, 2 runs (81 atoms): 406 to 454 s each on 32 vCPUs (AMD EPYC).", "CCSD(T) within RPA+ single point on HSE06's orbitals, in the DFT code, 2 runs (81 atoms): 4,328 to 6,327 s each on 60 vCPUs (AMD EPYC, Intel Xeon)."]}